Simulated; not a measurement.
{"formula": "V6CN3", "space_group": "R3", "property": "electric field gradients and quadrupole couplings", "method": {"name": "r²SCAN", "program": "dft", "known_error": "In our tests on 74 crystals, 83 quadrupole couplings of various elements lay typically 10% from the measured ones, and within 25% four times in five, though small ones can be far off."}, "notes": ["The gradients are for atoms at rest. Vzz is the tensor's principal value of largest size. A coupling is the size of eQVzz/h, for the isotope's tabulated quadrupole moment Q (Stone, IAEA, INDC(NDS)-0833, 2021). A site's number counts its element's sites in the structure's order."], "caution": "Some of these results are doubtful; see the notes after them.", "structure": {"cell": {"a": 4.917, "c": 14.075}, "sites": [["V", "9b", 0.0027, 0.6786, 0], ["V", "9b", 0.0025, 0.3211, 0.5001], ["C", "3a", 0, 0, 0.0929], ["N", "3a", 0, 0, 0.4077], ["N", "3a", 0, 0, 0.5931], ["N", "3a", 0, 0, 0.9076]], "relaxed_in": "r²SCAN", "starting_structure": "a calculated one from the Alexandria database"}, "values": {"sites": {"V1": {"Vzz_1e21_V_per_m2": 3.17, "asymmetry": 0.69, "Vzz_axis": "at 82° to its shortest bond (to N)", "isotope": "51V", "quadrupole_coupling_size_MHz": 3.99, "highest_NQR_line_MHz": 0.812}, "V2": {"Vzz_1e21_V_per_m2": -3.96, "asymmetry": 0.83, "Vzz_axis": "at 40° to its shortest bond (to N)", "isotope": "51V", "quadrupole_coupling_size_MHz": 4.98, "highest_NQR_line_MHz": 0.989}, "C": {"Vzz_1e21_V_per_m2": 0.2, "asymmetry": 0.0}, "N1": {"Vzz_1e21_V_per_m2": 0.16, "asymmetry": 0.0, "isotope": "14N", "quadrupole_coupling_size_MHz": 0.079, "highest_NQR_line_MHz": 0.059}, "N2": {"Vzz_1e21_V_per_m2": 0.0}, "N3": {"Vzz_1e21_V_per_m2": 0.23, "asymmetry": 0.0, "isotope": "14N", "quadrupole_coupling_size_MHz": 0.113, "highest_NQR_line_MHz": 0.085}}}, "ground_state": {"method": "r²SCAN", "program": "dft", "energy_above_hull_meV_per_atom": 46, "magnetic_order": "none"}, "notes_on_the_results": {"notes": ["By Löwdin's projections, V1's d orbitals hold 3.88 electrons, and dxy + dx²−y² − (dxz + dyz)/2 − dz² is −0.13, with z along the axis of Vzz; V2's d orbitals hold 3.88 electrons, and dxy + dx²−y² − (dxz + dyz)/2 − dz² is 0.00, with z along the axis of Vzz. These counts move charge from anions to cations, so they compare only between sites with like neighbours, and to about 0.03 electron. A positive imbalance makes Vzz more positive, but uneven p orbitals, which aren't counted, often outweigh it.", "At N2, Vzz is under 0.005 in size, and is counted as zero.", "At C, N1 and N3, a coarser mesh of k-points may change the gradient by up to a quarter, or by 0.04 × 10²¹ V/m² where it is small.", "Where the asymmetry is near 1, Vzz's sign and axis say little."]}, "run_times": {"this_property": ["r²SCAN single point with electric field gradients, 2 runs (10 atoms): 18 s (13×13×13 k-mesh) and 39 s (17×17×17 k-mesh) on 16 vCPUs (AMD EPYC).", "r²SCAN single point (10 atoms, 10×10×10 k-mesh): 17 s on 16 vCPUs (AMD EPYC).", "Together these used 20 vCPU-minutes."]}}